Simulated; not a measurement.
{"formula": "Ti2MnCo", "space_group": "P4/mmm", "property": "magnetocrystalline anisotropy and orbital moments", "method": {"name": "r²SCAN with spin–orbit coupling, in the projected form, by second variation, summed by tetrahedra", "program": "dft", "known_error": "On 20 ferromagnetic metals in our tests, given their measured structures and orders, it had the measured easy direction for 16 and the anisotropy constant within a factor of two for 10, but another order can reverse its sign. r²SCAN has no unique form for spins that can tilt. On 60 random magnets with small cells, in the DFT code but with smearing, older PAW data and coarser k-meshes, the spin–orbit part in its multicollinear form, which we trust less, differed from the projected form's by a median of 21%, and had the other sign for 6. In the projected form, second variation came within 10% of self-consistent runs for 56 of the 58 of those that had both."}, "notes": ["The anisotropy is for 0 K, and includes the dipolar energy. We haven't tested the orbital moments against measurements.", "The remaining notes are on the crystal's structure and ground state.", "r²SCAN can give a metal moments that are too large, or that the real one lacks, and can choose the wrong order."], "structure": {"cell": {"a": 2.972, "c": 5.895}, "sites": [["Ti", "2g", 0, 0, 0.2433], ["Mn", "1c", 0.5, 0.5, 0], ["Co", "1d", 0.5, 0.5, 0.5]], "relaxed_in": "r²SCAN", "starting_structure": "a calculated one from the Open Quantum Materials Database"}, "values": {"anisotropy_constant_MJ_per_m3": -0.082, "anisotropy_energy_meV_per_magnetic_atom": -0.027, "easy_plane_at_right_angles_to": "c", "direction_is_clear_of_the_k_point_error": true, "orbital_moments_μB": {"spins along c": {"Ti": -0.005, "Co": 0.036}, "spins along b": {"Ti": -0.006, "Co": 0.034}}}, "ground_state": {"method": "r²SCAN", "program": "dft", "energy_above_hull_meV_per_atom": 0, "magnetic_order": "antiferromagnetic"}, "notes_on_the_results": {"notes": ["In the calculated order, spins are parallel out to 4.20 Å, and opposed in all of the Co–Co pairs at 5.90 Å and in none at 5.94 Å. The real crystal's pattern can be another.", "Spin–orbit coupling is added to the collinear state by second variation. In r²SCAN the spin moments within atomic spheres are Ti ±0.17, Co ±1.06 μB.", "The spins lie in the plane at right angles to c. Along c they cost 0.0267 meV per magnetic atom more, so K = −0.082 MJ/m³, to within about 0.005 from the k-points and how they are summed. The order has less symmetry than the crystal, and these directions are for one of its domains.", "In meV per magnetic atom, the energy along b less that along c is made of −0.0221 from spin–orbit coupling in second variation with smearing, +0.0001 from removing the smearing and −0.0048 from the dipolar fields between the atoms (without a sample's shape). Half the change in each element's spin–orbit energy is Ti +0.0114, Mn −0.0090, Co −0.0243. That splits what two elements cause together equally between them, and would add up to the first part if second order were exact.", "Orbital moments are means over a site's atoms, projected on orthogonalised (Löwdin) atomic orbitals, in second variation, and positive where parallel to the atom's spin.", "The dipolar part is summed over the spin density of the run without spin–orbit coupling. It leaves out each atom's field on itself, taking an atom to be all the points that lie nearest to it. With touching spheres as the atoms, it would be −0.0035 meV per magnetic atom, in place of −0.0048.", "In its projected form, r²SCAN sees the spin density only along the direction that is being tested, so a tilt of the spins away from that direction has no exchange field.", "The finest k-mesh has 1,600 points. The directions' energies are summed on it by tetrahedra, which have no smearing but converge more slowly with the k-mesh. The density, the spin and orbital moments and the elements' shares have a Gaussian smearing of 0.1 eV. The PAW data and the cutoff, of 561 eV, are the defaults of the DFT code."]}, "run_times": {"this_property": ["r²SCAN single point (16 atoms, 200 k-points, spin-polarised): 57 s on 8 vCPUs (Intel Xeon).", "NumPy and SciPy, dipolar sum over the spin density: 8 s on 8 vCPUs (Intel Xeon).", "r²SCAN single point with force-theorem magnetic anisotropy, continued from the converged state (16 atoms, 200 k-points, 1,600-point k-mesh for the non-self-consistent bands, spin-polarised): 7.7 min on 8 vCPUs (Intel Xeon).", "Together these used 70 vCPU-minutes."]}}